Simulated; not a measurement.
{"formula": "TbFe2B2", "space_group": "I4/mmm", "property": "Bader charges", "method": {"name": "r²SCAN, with Bader's analysis of the density", "program": "our DFT code", "known_error": "In our tests on ten compounds of lanthanides with 4f in the core, our DFT code's charge on the lanthanide was 0.03 to 0.08 e higher than VASP's, and no other element's differed by more."}, "notes": ["A Bader charge is not an oxidation state: in a salt it's usually smaller, and in an alloy it also counts how the atoms share the space.", "Our own script averages the atoms' charges, and gives any maximum of the density on a bond between two like atoms of a non-metal or metalloid to those atoms.", "Electrons between the atoms, as in an electride, count as an atom's unless the density has a maximum there.", "The remaining notes are on the crystal's structure and ground state.", "Tb is calculated as trivalent, with its 4f electrons held in the core, so their moment and levels are left out. Its PAW file is pslibrary's, regenerated with an added f projector that was set by agreement with VASP.", "r²SCAN puts the magnetic metals Cr, Fe and Co too low in energy beside many of their compounds, so one that has been made can seem unstable, most of all where that element is among its competing phases.", "r²SCAN can give a metal moments that are too large, or that the real one lacks, and can choose the wrong order."], "caution": "The crystal's structure or ground state is in some doubt; see the notes after the results.", "structure": {"cell": {"a": 3.488, "c": 9.936}, "sites": [["Tb", "2a", 0, 0, 0], ["Fe", "4d", 0, 0.5, 0.25], ["B", "4e", 0, 0, 0.3602]], "relaxed_in": "r²SCAN", "starting_structure": "a calculated one from the Materials Project"}, "values": {"mean_charges_e": {"Tb": 1.64, "Fe": 0.14, "B": -0.96}, "mean_basin_volumes_Å3": {"Tb": 15.2, "Fe": 10.9, "B": 11.8}}, "ground_state": {"method": "r²SCAN", "program": "our DFT code", "energy_above_hull_meV_per_atom": 51, "magnetic_order_without_4f_moments": "antiferromagnetic", "kind_of_order_is_decided_in_this_method": false}, "notes_on_the_results": {"notes": ["The remaining notes are on the crystal's structure and ground state.", "The magnetic order is undecided, since the lowest states are too close to rank with confidence."]}, "run_times": {"this_property": ["Our DFT code, r²SCAN single point with Bader charges (10 atoms, 784 k-points, spin-polarised): 30 s on 16 vCPUs (AMD EPYC)."]}}